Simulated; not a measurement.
{"defect": "a vacancy of O", "passivant": "NH", "place": "1.8 Å into the amorphous La₂O₃ from interface 1, amorphous La₂O₃ under amorphous SiO₂", "stack": "amorphous La₂O₃ on amorphous SiO₂", "series": ["the passivants of one O vacancy (at O45, a vacancy of O) in a stack of amorphous La₂O₃ on amorphous SiO₂, by the passivant"], "model": "The clean cell has 195 atoms and is 11.0 × 11.0 Å in the plane. It repeats 13 Å of amorphous La₂O₃ and 13 Å of amorphous SiO₂, with no vacuum. The periodic stack has 13 Å of amorphous La₂O₃ and 13 Å of amorphous SiO₂, with two abrupt interfaces and no hydrogen. Both glasses were melted and quenched together, with walls to keep their cations from mixing, on the learned potential NEP89, and then annealed on the learned potential PET-MAD, while a restraint kept the layers from polarising along the normal. This one was chosen from 8 that r²SCAN relaxed, by their energies, gaps, built-in fields and odd coordinations. r²SCAN aged it by keeping whichever of 280 local disturbances lowered it, and relaxed its atoms and its period at a fixed area. It is one model of many possible local structures.", "method": "Plane-wave PAW DFT in our DFT code, with waves that fade out about a cutoff of 510 eV and end at 561, the one k-point (¼, ¼, ¼) and 0.01 eV of Gaussian smearing. The meta-GGA r²SCAN and the screened hybrid HSE06 each relaxed all the atoms, at a fixed lattice. The learned potential PET-MAD, which knows no charge, relaxed 40 starts of the bare defect and 76 with the passivant, and proposed their forms. Rough neutral single points, and then the relaxed states' orbitals, suggested which charges could be stable with the Fermi level between about -1.6 and 5.4 eV on HSE06's scale below. No charge past ±4 was tried, nor past ±2 in a cell that differs from the clean one only by an O atom or an added H. This case is an exception, as its search went on to +6. r²SCAN relaxed the likeliest forms, and any that were built by rule, with the charge +2, +1, 0 or −1 when bare and +6, +5, +4, +3, +2, +1, 0, −1 or −2 with the passivant. In each charge that the bare defect or the passivated one held, it also relaxed any new form among the lowest two that another learned potential found from those forms and 32 or more distortions. For the bare and the passivated defect that search had two rounds, whose starts and forms are counted together, repeats included. The second had more and other distortions, and handed up to twice as many forms to r²SCAN. In the end, in the model of the images, one Gaussian and its dipole were replaced, unless that gave a lower energy, by three Gaussian charges of either sign, at the defect's centre and 4 Å above and below it, which add up to its own and are fitted to the far atoms' potential. The forms were then ranked again. HSE06 relaxed the lowest of them, and further starts. Each charge's lowest state was then solved again with a free spin and a search for lower electronic states. A charge counts only if it stays at the defect, and its periodic images are removed by this study's own solution of Komsa and Pasquarello's model for layered dielectrics. The single points are only of the charges that HSE06 holds. So small a cell can't show a shallow level. A layer's band edges are calculated apart, in the same functional on a k-mesh, and lined up by the potential at its inner atoms. They are the bulk material's, and lack a thin layer's confinement, though a monolayer's are those of the lone sheet. A crystal's have r²SCAN's shift from spin–orbit coupling, which nothing else has, and a glass's lie in the tails of its bands. No energy has vibrations or temperature.", "known_errors": "Against 10 measured activation energies of H₂'s reaction with dangling bonds and of the H's loss, with zero-point terms, HSE06 was 0.35 eV off on average (16% of their size). That missed our marks, but beat predicting no change between like cases. The others' mean misses were: HISS 0.36 eV (17%), r²SCAN 0.39 eV (18%). At the Si and Ge of a channel, its barriers counted from H₂ in the gas were on average 0.33 eV too low (21%), and its energies to free an H atom 0.48 eV too high (18%). Some of the measured barriers count from H₂ dissolved in the oxide, which could move that first error by 0.1 eV (6%) either way. Those are all in Si, SiGe, SiC or SiO₂, and no other material's, passivant's or step's energy was checked. r²SCAN's anharmonic X–H stretches were on average 2.6% from 12 measured ones, some of them on free surfaces. That failed our check, as it did no better between like cases than predicting no change. Against 10 measured levels of dangling bonds at Si and SiC under SiO₂, HSE06 was 0.58 eV off on average (28% of the gap). That failed our check, as it did no better between like cases than predicting no change. On Si its +1/0 levels were on average 0.31 eV too low (28%), and its 0/−1 levels 0.13 eV too high (12%). On SiC those of a C adatom over a second-layer C, which may not be the measured centre, were 2.01 eV too high (62%). Against 46 measured levels of main-group defects in bulk crystals, placed in the middle of such stacks' channels, HSE06 gave a value for 43, and was 0.13 eV off on average (7% of the gap). That missed our marks, but beat predicting no change between like cases. Against 24 measured levels of transition metals placed likewise, HSE06 was 0.18 eV off on average (13% of the gap). That passed our check. Against 9 measured levels in insulators, which are less surely assigned, HSE06 gave a value for 7, and was 0.54 eV off on average (8% of the insulator's calculated gap), mostly too low. That missed our marks, but beat predicting no change between like cases. Against 36 measured valence offsets at insulators, HSE06 was 0.73 eV off on average (36% of their size), mostly too low. That missed our marks, but beat predicting no change between like cases. HSE06's isotropic hyperfine couplings were a median of 22% from 9 measured ones. That missed our marks, but beat predicting no change between like cases. A 4×4 k-mesh moved r²SCAN's formation energies of seven defects by up to 0.03 eV (about 1%) in a stack on Si that is 12 Å wide, and a Si vacancy's by 0.18 eV (about 5%) in one of 11 Å. The search for forms had one round unless the method says two, and it can miss a lower one, above all in a glass. After one round, a harder search put some charge over 0.1 eV lower in r²SCAN in 18 of 70 random defects, by 0.55 eV on average (19% of those formation energies) and up to 1.3. After two, a third round did so in 8 of 50 others, by 0.47 eV on average (23% of those formation energies) and up to 1.0. A state with fewer than two unpaired electrons had our DFT code's light search for lower electronic states, and its standard one lowered none of 180 such states. In 139 defects, VASP's r²SCAN levels on the same structures differed by 0.02 eV on average (0.8% of the first layer's HSE06 gap). In 73 cases drawn at random, a wider search from another seed found a passivated form over 0.1 eV lower in r²SCAN for 21, by up to 3.44 eV (74% of its binding energy). In 69 cases, VASP's r²SCAN binding energy on the same structures differed by 0.03 eV on average (0.5%).", "notes": ["In HSE06's charge +6 the group has come apart, as H197 has left it.", "In HSE06's charge +6 the passivant has left the vacancy's neighbours, and bonds only to O70 and O142. The vacancy has itself moved or spread, so that charge's energies and levels include a rearrangement, which the bare defect's may lack. ", "In HSE06's charge +5 the group has come apart, as H197 has left it.", "In HSE06's charge +5 the passivant has left the vacancy's neighbours, and bonds only to O70 and O142. The vacancy has itself moved or spread, so that charge's energies and levels include a rearrangement, which the bare defect's may lack. ", "In HSE06's charge +4 the group has come apart, as H197 has left it.", "In HSE06's charge +3 the group has come apart, as H197 has left it.", "In HSE06's charge −2 the group has come apart, as H197 has left it.", "Where a charge has rebonded, that goes into its binding and reaction energies too.", "Bare: In r²SCAN the search found a lower electronic state for charge 0, whose energy is given without a relaxation of its own.", "Bare: In HSE06's charge +2 every held start rebonded, so that the defect left the site at which it was made, or spread into the glass. A level to a charge that stayed includes that rearrangement, which needn't be undone when the carrier returns.", "Bare: In r²SCAN charge +1 lies 0.52 eV lower, by its relaxation alone, once the defect has moved to a site nearby, which isn't counted here.", "Bare: In charge +2 and 0 the atoms ended in different forms in HSE06 and r²SCAN, so part of their difference is one of structure.", "Bare: No vacancy was annealed. An ionic glass can close up around an ionised one, so charge +2 may reach lower forms, which would raise its levels. In two bulk cells of amorphous IGZO, anneals gained 0.5 to 0.9 eV, though much of that may have been the glass's own ageing.", "Bare: A level within about 1 eV of an edge of amorphous La₂O₃ may be that of a carrier which the glass traps by itself, beside the defect.", "With the passivant: In HSE06 these atoms have left their sites in the clean stack, by up to 3.4 Å: in charge +6 and +5, O70, O79, O126, O139 and O142; in charge +4, +3 and +2, O41, O79, O139 and O142. The energies and levels of such a charge include that rearrangement.", "With the passivant: In charge +2 the atoms ended in different forms in HSE06 and r²SCAN, so part of their difference is one of structure.", "With the passivant: In HSE06's charge +6, +5, +4, +3 and +2 the stack has rebonded well beyond the defect, and an atom over 5 Å away has moved by over 1 Å. Its energy and levels include that rearrangement.", "With the passivant: In HSE06 the far atoms' potential fits the model of charge +6, +5, +4, +3 and +2 poorly, so its correction is less sure.", "With the passivant: A level within about 1 eV of an edge of amorphous La₂O₃ may be that of a carrier which the glass traps by itself, beside the defect.", "With the passivant: In charge +6 it lies 3.1 Å into the amorphous La₂O₃ from interface 1, amorphous La₂O₃ under amorphous SiO₂.", "With the passivant: In charge −2 it lies 0.4 Å into the amorphous La₂O₃ from interface 1, amorphous La₂O₃ under amorphous SiO₂.", "Bare: In HSE06's charge +2 the atoms that have moved or rebonded reach nearly or right across the cell, so that form may need its own periodic images. "], "conventions": "Edges, levels and orbitals count from each functional's own valence edge of amorphous La₂O₃, where that layer comes nearest to the bare defect. A built-in field makes that edge vary with depth, which moves any energy that changes the charge. A binding energy is what it takes to remove the passivant, and a reaction energy is negative where passivation gives energy off. An energy at an edge or at mid-gap has the Fermi level there in amorphous La₂O₃, and each defect in its lowest held charge. Atoms keep their numbers in the clean stack, added ones follow those, and z runs across the layers. Each near atom is at its periodic image nearest the defect, so a bond may cross the cell's edge. An IAO charge is an atom's charge in our DFT code's intrinsic atomic orbitals.", "band_edges_eV": {"HSE06": {"amorphous La₂O₃": {"valence": 0.0, "conduction": 4.72}, "amorphous SiO₂": {"valence": -2.08, "conduction": 5.39}}, "HISS": {"amorphous La₂O₃": {"valence": 0.0, "conduction": 5.35}, "amorphous SiO₂": {"valence": -2.36, "conduction": 6.18}}, "TASK": {"amorphous La₂O₃": {"valence": 0.0, "conduction": 4.85}, "amorphous SiO₂": {"valence": -2.14, "conduction": 6.35}}, "r²SCAN": {"amorphous La₂O₃": {"valence": 0.0, "conduction": 3.73}, "amorphous SiO₂": {"valence": -1.87, "conduction": 4.49}}}, "binding_energy_eV": {"against a free NH radical": {"with both in charge +2": {"HSE06": 2.09, "HISS": 2.04, "r²SCAN": 2.26}, "with both in charge +1": {"HSE06": 3.49, "HISS": 3.54, "r²SCAN": 3.69}, "with both in charge 0": {"HSE06": 6.48, "HISS": 6.52, "r²SCAN": 6.64}, "at the valence edge": {"HSE06": 8.71, "HISS": 10.39, "r²SCAN": 5.77}, "at mid-gap": {"HSE06": 2.7, "HISS": 2.3, "r²SCAN": 3.34}, "at the conduction edge": {"HSE06": 7.87, "HISS": 7.97, "r²SCAN": 7.6}}}, "reaction_energy_at_mid-gap_eV": {"exchanging atoms with N₂ molecules and H₂ molecules": {"HSE06": 0.76, "HISS": 1.0, "r²SCAN": 0.12}, "from NH₃, giving off H₂": {"HSE06": 1.87, "HISS": 2.23, "r²SCAN": 1.11}}, "effect on the gap of amorphous La₂O₃": {"bare, it has a deep level in the gap, with a charge that has rebonded; with the passivant, it has a deep level in the gap, but in charge +6 and +5 the passivant has left the vacancy, though the search didn't reach charge +8, which may be lower": ["HSE06", "HISS"], "bare, it has a deep level in the gap, with a charge that has rebonded; with the passivant, it has a deep level in the gap, but in charge +6 the passivant has left the vacancy, though the search didn't reach charge +8, which may be lower": ["TASK", "r²SCAN"]}, "lowest_held_charges_as_the_Fermi_level_rises_through_that_gap": {"bare": {"HSE06": ["+2", "0"], "HISS": ["+2", "0"], "TASK": ["+2", "0"], "r²SCAN": ["+2", "0"]}, "passivated": {"HSE06": ["+6", "+5", "+4", "+3", "+2", "0", "−2"], "HISS": ["+6", "+5", "+4", "+3", "0", "−2"], "TASK": ["+6", "+4", "0", "−2"], "r²SCAN": ["+6", "+4", "+3", "+2", "0", "−2"]}}, "charge_transition_levels_eV": {"bare": {"+2/+1, which are never the lowest together in HSE06": {"HSE06": 4.37, "HISS": 4.89, "TASK": 4.23, "r²SCAN": 3.6}, "+2/0": {"HSE06": 4.25, "HISS": 4.78, "TASK": 4.13, "r²SCAN": 3.52}, "+1/0, which are never the lowest together in HSE06": {"HSE06": 4.13, "HISS": 4.67, "TASK": 4.03, "r²SCAN": 3.43}}, "passivated": {"+6/+5": {"HSE06": 1.3, "HISS": 1.63, "TASK": 0.81, "r²SCAN": 0.77}, "+6/+4": {"HSE06": 1.31, "HISS": 1.68, "TASK": 0.36, "r²SCAN": 0.61}, "+5/+4": {"HSE06": 1.32, "HISS": 1.73, "TASK": -0.1, "r²SCAN": 0.45}, "+4/+3": {"HSE06": 1.95, "HISS": 2.42, "TASK": 1.58, "r²SCAN": 1.11}, "+3/+2": {"HSE06": 2.05, "HISS": 2.56, "TASK": 1.13, "r²SCAN": 1.18}, "+2/+1, which are never the lowest together in HSE06": {"HSE06": 2.96, "HISS": 3.39, "TASK": 1.99, "r²SCAN": 2.17}, "+2/0": {"HSE06": 2.05, "HISS": 2.54, "TASK": 1.18, "r²SCAN": 1.33}, "+1/0, which are never the lowest together in HSE06": {"HSE06": 1.15, "HISS": 1.7, "TASK": 0.37, "r²SCAN": 0.48}, "0/−1, which are never the lowest together in HSE06": {"HSE06": 4.35, "HISS": 4.9, "TASK": 3.94, "r²SCAN": 3.54}, "0/−2": {"HSE06": 4.02, "HISS": 4.63, "TASK": 3.49, "r²SCAN": 3.25}, "−1/−2, which are never the lowest together in HSE06": {"HSE06": 3.7, "HISS": 4.36, "TASK": 3.04, "r²SCAN": 2.97}}}, "agreement_of_the_functionals": {"spread_of_the_binding_energy_at_mid-gap": "1.04 eV, or 39% of HSE06's binding energy", "all_give_the_reaction_with_the_elements_one_sign": true}, "bare_at_mid-gap_in_HSE06": [{"charge": "+2", "net_spin_moment_mu_B": 0, "atoms": [{"atom": "La36", "bonds_angstrom": {"O126": 2.27, "O157": 2.449, "O151": 2.453, "O181": 2.56, "O54": 2.633, "O70": 2.634, "O60": 2.756}, "iao_charge": 1.24, "iao_charge_in_the_clean_stack": 1.21}, {"atom": "La24", "bonds_angstrom": {"O48": 2.365, "O142": 2.369, "O131": 2.397, "O126": 2.473, "O187": 2.656, "O181": 2.816, "O62": 2.985}, "iao_charge": 1.2, "iao_charge_in_the_clean_stack": 1.19}, {"atom": "La34", "bonds_angstrom": {"O89": 2.323, "O190": 2.393, "O62": 2.475, "O63": 2.482, "O126": 2.491, "O64": 2.853}, "iao_charge": 1.19, "iao_charge_in_the_clean_stack": 1.2}, {"atom": "La31", "bonds_angstrom": {"O85": 2.272, "O142": 2.31, "O79": 2.503, "O158": 2.534, "O70": 2.747}, "iao_charge": 1.22, "iao_charge_in_the_clean_stack": 1.21}, {"atom": "La1", "bonds_angstrom": {"O70": 2.239, "O167": 2.293, "O64": 2.374, "O157": 2.432, "O84": 2.55}, "iao_charge": 1.15, "iao_charge_in_the_clean_stack": 1.08}, {"atom": "O126", "bonds_angstrom": {"La36": 2.27, "La24": 2.473, "La34": 2.491}, "bond_angles_degrees": [102.5, 106.9, 141.1], "iao_charge": -0.76, "iao_charge_in_the_clean_stack": -0.71}, {"atom": "La8", "bonds_angstrom": {"O132": 2.296, "O153": 2.323, "O81": 2.436, "O66": 2.443, "O178": 2.608, "O56": 2.837}, "iao_charge": 1.09, "iao_charge_in_the_clean_stack": 1.1}, {"atom": "O168", "bonds_angstrom": {"La12": 2.308, "La3": 2.407, "La11": 2.587}, "bond_angles_degrees": [94.4, 111.0, 135.4], "iao_charge": -0.77, "iao_charge_in_the_clean_stack": -0.77}], "distances_across_the_defect_angstrom": {"La36–La24": 3.7, "La24–La34": 3.99, "La24–La31": 4.15, "La36–La31": 4.2, "La36–La34": 4.49, "La34–La31": 4.67}, "new_bonds_angstrom": {"La2–O160": 2.95, "La8–O81": 2.44, "La14–O56": 2.9, "La14–O176": 3.14, "La18–O55": 2.99, "La20–O73": 2.57, "La24–O126": 2.47, "La31–O79": 2.5, "La34–O62": 2.48, "La36–O126": 2.27}, "broken_bonds_angstrom": {"La1–O126": 3.58, "La8–O168": 3.29, "La10–O81": 3.44, "La14–O79": 4.09, "La20–O126": 5.47, "La27–O55": 3.59, "La31–O126": 3.28, "La33–O81": 3.45}, "largest_move_of_a_host_atom_angstrom": {"within 5 Å": 2.99, "beyond": 1.14}, "included_correction_for_periodic_images_eV": 0.04}], "passivated_in_HSE06": [{"charge": "+6", "net_spin_moment_mu_B": 0, "atoms": [{"atom": "N196", "bonds_angstrom": {"O70": 1.225, "O142": 1.258, "La24": 2.765}, "bond_angles_degrees": [99.3, 116.4, 144.0], "iao_charge": 0.31}, {"atom": "H197", "bonds_angstrom": {"O62": 0.958}, "iao_charge": 0.35}, {"atom": "La1", "bonds_angstrom": {"O126": 2.266, "O167": 2.298, "O64": 2.314, "O157": 2.45, "O84": 2.483}, "iao_charge": 1.15, "iao_charge_in_the_clean_stack": 1.08}, {"atom": "O70", "bonds_angstrom": {"N196": 1.225, "La31": 2.748}, "bond_angles_degrees": [105.9], "iao_charge": -0.31, "iao_charge_in_the_clean_stack": -0.73}, {"atom": "La6", "bonds_angstrom": {"O188": 2.327, "O53": 2.391, "O39": 2.395, "O76": 2.407, "O154": 2.418, "O138": 2.79, "O176": 2.924}, "iao_charge": 1.23, "iao_charge_in_the_clean_stack": 1.23}, {"atom": "O137", "bonds_angstrom": {"La16": 2.405, "La22": 2.447, "La29": 2.548, "La18": 2.693}, "bond_angles_degrees": [81.8, 97.1, 97.7, 100.3, 107.2, 159.1], "iao_charge": -0.77, "iao_charge_in_the_clean_stack": -0.79}, {"atom": "La7", "bonds_angstrom": {"O177": 2.209, "O42": 2.292, "O151": 2.399, "O187": 2.525, "O84": 2.593, "O80": 3.083}, "iao_charge": 1.24, "iao_charge_in_the_clean_stack": 1.23}, {"atom": "La8", "bonds_angstrom": {"O132": 2.317, "O66": 2.321, "O153": 2.395, "O81": 2.501, "O178": 2.594, "O195": 2.886, "O56": 2.901}, "iao_charge": 1.1, "iao_charge_in_the_clean_stack": 1.1}], "new_bonds_angstrom": {"La3–O142": 2.89, "La6–O138": 2.79, "La6–O176": 2.92, "La7–O80": 3.08, "La8–O81": 2.5, "La9–O49": 2.74, "La11–O41": 2.71, "La11–O128": 2.77, "La13–O76": 2.64, "La13–O176": 2.72, "La14–O193": 2.61, "La17–O89": 2.49, "La18–O137": 2.69, "La19–O168": 2.43, "La20–O73": 2.43, "La23–O139": 2.46, "La24–O177": 2.35, "La24–N196": 2.77, "La28–O41": 2.48, "La31–O79": 2.27, "La32–O86": 2.74, "La33–O170": 3.12, "La34–O142": 2.71, "La36–O126": 2.43, "O62–H197": 0.96, "O70–N196": 1.22, "O142–N196": 1.26}, "broken_bonds_angstrom": {"La1–O70": 5.16, "La6–O137": 4.06, "La7–O70": 5.99, "La8–O168": 3.83, "La9–O83": 3.25, "La11–O168": 4.21, "La13–O41": 3.44, "La14–O76": 3.5, "La14–O79": 4.6, "La17–O142": 5.43, "La19–O177": 3.99, "La20–O126": 5.32, "La23–O81": 3.92, "La24–O142": 3.85, "La27–O142": 3.85, "La28–O177": 3.73, "La30–O51": 3.18, "La32–O139": 4.41, "La33–O41": 4.03, "La36–O70": 3.22}, "largest_move_of_a_host_atom_angstrom": {"within 5 Å": 3.38, "beyond": 1.66}, "localised_orbitals": [{"eV": 2.47, "spin": "both", "filling": 0.0, "share_on_the_near_atoms": 0.97, "largest_shares": {"N196": 0.44, "O70": 0.25, "O142": 0.19}}, {"eV": 3.87, "spin": "both", "filling": 0.0, "share_on_the_near_atoms": 0.46, "largest_shares": {"La1": 0.14, "La31": 0.12, "O126": 0.1, "O167": 0.09}}], "included_correction_for_periodic_images_eV": 1.13}, {"charge": "+5", "net_spin_moment_mu_B": 1, "atoms": [{"atom": "N196", "bonds_angstrom": {"O70": 1.325, "O142": 1.343, "La24": 2.799}, "bond_angles_degrees": [75.5, 112.6, 140.3], "iao_charge": 0.04}, {"atom": "H197", "bonds_angstrom": {"O62": 0.966, "La24": 2.694}, "bond_angles_degrees": [90.2], "iao_charge": 0.34}, {"atom": "La1", "bonds_angstrom": {"O126": 2.233, "O167": 2.298, "O64": 2.322, "O157": 2.441, "O84": 2.495}, "iao_charge": 1.14, "iao_charge_in_the_clean_stack": 1.08}, {"atom": "O70", "bonds_angstrom": {"N196": 1.325, "La36": 2.692, "La24": 2.78, "La31": 2.862}, "bond_angles_degrees": [77.1, 94.6, 97.3, 105.9, 108.0, 154.6], "iao_charge": -0.46, "iao_charge_in_the_clean_stack": -0.73}, {"atom": "La6", "bonds_angstrom": {"O188": 2.331, "O39": 2.382, "O53": 2.394, "O76": 2.394, "O154": 2.423, "O138": 2.819, "O176": 2.935}, "iao_charge": 1.23, "iao_charge_in_the_clean_stack": 1.23}, {"atom": "O137", "bonds_angstrom": {"La16": 2.416, "La22": 2.429, "La29": 2.498, "La18": 2.817}, "bond_angles_degrees": [80.7, 96.2, 98.2, 99.6, 104.3, 160.9], "iao_charge": -0.77, "iao_charge_in_the_clean_stack": -0.79}, {"atom": "La7", "bonds_angstrom": {"O177": 2.184, "O42": 2.297, "O151": 2.422, "O187": 2.511, "O84": 2.573}, "iao_charge": 1.23, "iao_charge_in_the_clean_stack": 1.23}, {"atom": "La8", "bonds_angstrom": {"O132": 2.318, "O66": 2.33, "O153": 2.371, "O81": 2.518, "O178": 2.602, "O195": 2.876, "O56": 2.939}, "iao_charge": 1.11, "iao_charge_in_the_clean_stack": 1.1}], "new_bonds_angstrom": {"La3–O142": 2.72, "La6–O138": 2.82, "La6–O176": 2.94, "La8–O81": 2.52, "La9–O49": 2.75, "La11–O41": 2.74, "La11–O128": 2.79, "La13–O76": 2.67, "La13–O176": 2.76, "La14–O193": 2.62, "La17–O89": 2.43, "La18–O137": 2.82, "La19–O168": 2.43, "La20–O73": 2.44, "La23–O139": 2.49, "La24–O70": 2.78, "La24–O177": 2.46, "La24–N196": 2.8, "La24–H197": 2.69, "La28–O41": 2.51, "La31–O79": 2.28, "La32–O86": 2.75, "La33–O170": 3.13, "La34–O142": 2.57, "La36–O126": 2.41, "O62–H197": 0.97, "O70–N196": 1.32, "O142–N196": 1.34}, "broken_bonds_angstrom": {"La1–O70": 5.02, "La6–O137": 3.97, "La7–O70": 5.91, "La8–O168": 3.72, "La9–O83": 3.23, "La11–O168": 4.16, "La13–O41": 3.4, "La14–O76": 3.51, "La14–O79": 4.55, "La17–O142": 5.25, "La19–O177": 3.82, "La20–O126": 5.28, "La23–O81": 3.95, "La24–O142": 3.93, "La26–O193": 3.15, "La27–O142": 3.93, "La28–O177": 3.6, "La30–O51": 3.17, "La32–O139": 4.41, "La33–O41": 4.06, "La34–O126": 3.23}, "largest_move_of_a_host_atom_angstrom": {"within 5 Å": 3.33, "beyond": 1.67}, "hirshfeld_spins": {"N196": 0.49, "O70": 0.21, "O142": 0.17}, "hyperfine_couplings_MHz": [{"atom": "N196", "isotope": "N-14", "isotropic": 32.7, "principal_values": [-1.8, -0.1, 100.1]}, {"atom": "O70", "isotope": "O-17", "isotropic": -20.8, "principal_values": [-95.1, 14.8, 17.8]}, {"atom": "O142", "isotope": "O-17", "isotropic": -16.5, "principal_values": [-74.5, 11.4, 13.8]}, {"atom": "La34", "isotope": "La-139", "isotropic": -15.1, "principal_values": [-22.3, -19.1, -4.0]}], "localised_orbitals": [{"eV": 0.55, "spin": "up", "filling": 1.0, "share_on_the_near_atoms": 0.95, "largest_shares": {"N196": 0.41, "O70": 0.24, "O142": 0.21}}, {"eV": 3.49, "spin": "down", "filling": 0.0, "share_on_the_near_atoms": 0.94, "largest_shares": {"N196": 0.4, "O70": 0.17, "O142": 0.13}}, {"eV": 4.14, "spin": "up", "filling": 0.0, "share_on_the_near_atoms": 0.43, "largest_shares": {"La1": 0.12, "O126": 0.11, "La31": 0.09, "O167": 0.08}}, {"eV": 4.15, "spin": "down", "filling": 0.0, "share_on_the_near_atoms": 0.43, "largest_shares": {"La1": 0.12, "O126": 0.11, "La31": 0.09, "O167": 0.08}}], "included_correction_for_periodic_images_eV": 0.62}, {"charge": "+4", "net_spin_moment_mu_B": 2, "atoms": [{"atom": "N196", "bonds_angstrom": {"O142": 1.239, "La36": 2.68, "La31": 2.984}, "bond_angles_degrees": [79.2, 92.5, 171.7], "iao_charge": -0.16}, {"atom": "H197", "bonds_angstrom": {"O62": 0.96}, "iao_charge": 0.34}, {"atom": "O142", "bonds_angstrom": {"N196": 1.239, "La34": 2.944}, "bond_angles_degrees": [84.8], "iao_charge": -0.29, "iao_charge_in_the_clean_stack": -0.74}, {"atom": "La8", "bonds_angstrom": {"O132": 2.269, "O66": 2.296, "O153": 2.345, "O81": 2.585, "O195": 2.75, "O56": 2.787}, "iao_charge": 1.1, "iao_charge_in_the_clean_stack": 1.1}, {"atom": "O168", "bonds_angstrom": {"La12": 2.256, "La19": 2.424, "La3": 2.535}, "bond_angles_degrees": [108.6, 110.2, 133.9], "iao_charge": -0.73, "iao_charge_in_the_clean_stack": -0.77}, {"atom": "O178", "bonds_angstrom": {"La3": 2.393, "La20": 2.426, "La35": 2.546, "La10": 2.655}, "bond_angles_degrees": [87.2, 99.5, 100.6, 105.5, 110.9, 143.7], "iao_charge": -0.73, "iao_charge_in_the_clean_stack": -0.75}, {"atom": "La11", "bonds_angstrom": {"O73": 2.231, "O184": 2.34, "O132": 2.348, "O88": 2.404, "O58": 2.678}, "iao_charge": 1.11, "iao_charge_in_the_clean_stack": 1.02}, {"atom": "La13", "bonds_angstrom": {"O55": 2.34, "O66": 2.438, "O39": 2.505, "O132": 2.535, "O128": 2.649, "O76": 2.697, "O176": 2.763}, "iao_charge": 1.23, "iao_charge_in_the_clean_stack": 1.2}], "new_bonds_angstrom": {"La6–O138": 2.89, "La8–O81": 2.59, "La9–O49": 2.89, "La13–O76": 2.7, "La13–O176": 2.76, "La14–O193": 2.55, "La17–O79": 2.54, "La19–O168": 2.42, "La23–O139": 2.46, "La24–O177": 2.3, "La28–O41": 2.39, "La31–O79": 2.42, "La31–N196": 2.98, "La32–O51": 3.13, "La33–O170": 3.04, "La34–O142": 2.94, "La35–O178": 2.55, "La36–N196": 2.68, "O62–H197": 0.96, "O142–N196": 1.24}, "broken_bonds_angstrom": {"La8–O168": 3.41, "La8–O178": 3.25, "La11–O168": 3.24, "La13–O41": 3.51, "La14–O76": 3.72, "La14–O79": 5.0, "La17–O142": 4.76, "La19–O177": 3.62, "La23–O81": 3.89, "La26–O193": 3.34, "La27–O142": 3.97, "La28–O177": 3.45, "La30–O51": 3.34, "La32–O139": 4.35, "La33–O41": 4.44, "La35–O79": 3.83}, "largest_move_of_a_host_atom_angstrom": {"within 5 Å": 2.32, "beyond": 1.78}, "hirshfeld_spins": {"N196": 1.12, "O142": 0.62}, "hyperfine_couplings_MHz": [{"atom": "O142", "isotope": "O-17", "isotropic": -29.1, "principal_values": [-58.3, -57.1, 28.1]}, {"atom": "N196", "isotope": "N-14", "isotropic": 18.8, "principal_values": [-15.5, 35.4, 36.5]}, {"atom": "La36", "isotope": "La-139", "isotropic": -15.6, "principal_values": [-20.0, -15.2, -11.6]}, {"atom": "H197", "isotope": "H-1", "isotropic": -0.9, "principal_values": [-7.2, -6.3, 10.7]}], "localised_orbitals": [{"eV": -0.73, "spin": "up", "filling": 1.0, "share_on_the_near_atoms": 0.76, "largest_shares": {"N196": 0.38, "O142": 0.25}}, {"eV": -0.68, "spin": "up", "filling": 1.0, "share_on_the_near_atoms": 0.63, "largest_shares": {"N196": 0.32, "O142": 0.2, "O56": 0.07}}, {"eV": 3.03, "spin": "down", "filling": 0.0, "share_on_the_near_atoms": 0.94, "largest_shares": {"N196": 0.49, "O142": 0.23}}, {"eV": 3.14, "spin": "down", "filling": 0.0, "share_on_the_near_atoms": 0.97, "largest_shares": {"N196": 0.5, "O142": 0.24}}], "included_correction_for_periodic_images_eV": 0.34}, {"charge": "+3", "net_spin_moment_mu_B": 1, "atoms": [{"atom": "N196", "bonds_angstrom": {"O142": 1.33, "La36": 2.418, "La31": 2.834}, "bond_angles_degrees": [88.2, 96.0, 167.5], "iao_charge": -0.35}, {"atom": "H197", "bonds_angstrom": {"O62": 0.968, "La24": 2.762}, "bond_angles_degrees": [87.7], "iao_charge": 0.34}, {"atom": "O142", "bonds_angstrom": {"N196": 1.33, "La34": 2.631, "La24": 2.87}, "bond_angles_degrees": [80.7, 92.2, 139.9], "iao_charge": -0.44, "iao_charge_in_the_clean_stack": -0.74}, {"atom": "La8", "bonds_angstrom": {"O132": 2.269, "O66": 2.307, "O153": 2.319, "O81": 2.635, "O195": 2.736, "O56": 2.818}, "iao_charge": 1.1, "iao_charge_in_the_clean_stack": 1.1}, {"atom": "O168", "bonds_angstrom": {"La12": 2.265, "La19": 2.46, "La3": 2.547}, "bond_angles_degrees": [106.6, 108.8, 134.5], "iao_charge": -0.74, "iao_charge_in_the_clean_stack": -0.77}, {"atom": "O178", "bonds_angstrom": {"La3": 2.411, "La20": 2.464, "La35": 2.512, "La10": 2.627}, "bond_angles_degrees": [88.3, 99.2, 99.9, 104.6, 112.5, 143.2], "iao_charge": -0.74, "iao_charge_in_the_clean_stack": -0.75}, {"atom": "La11", "bonds_angstrom": {"O73": 2.245, "O184": 2.33, "O132": 2.346, "O88": 2.389, "O58": 2.73}, "iao_charge": 1.11, "iao_charge_in_the_clean_stack": 1.02}, {"atom": "La13", "bonds_angstrom": {"O55": 2.326, "O66": 2.42, "O39": 2.516, "O132": 2.528, "O128": 2.668, "O76": 2.686, "O176": 2.781}, "iao_charge": 1.22, "iao_charge_in_the_clean_stack": 1.2}], "new_bonds_angstrom": {"La6–O138": 2.94, "La8–O81": 2.64, "La9–O49": 2.91, "La13–O76": 2.69, "La13–O176": 2.78, "La14–O193": 2.56, "La17–O79": 2.62, "La19–O168": 2.46, "La23–O139": 2.49, "La24–O177": 2.41, "La24–H197": 2.76, "La28–O41": 2.4, "La31–O79": 2.44, "La31–N196": 2.83, "La32–O51": 3.11, "La33–O170": 3.04, "La34–O142": 2.63, "La35–O178": 2.51, "La36–N196": 2.42, "O62–H197": 0.97, "O142–N196": 1.33}, "broken_bonds_angstrom": {"La8–O168": 3.3, "La8–O178": 3.24, "La11–O168": 3.17, "La13–O41": 3.63, "La14–O76": 3.76, "La14–O79": 4.95, "La17–O142": 5.02, "La19–O177": 3.46, "La23–O81": 3.95, "La26–O193": 3.32, "La27–O142": 4.19, "La28–O177": 3.3, "La30–O51": 3.35, "La32–O139": 4.33, "La33–O41": 4.62, "La35–O79": 3.82}, "largest_move_of_a_host_atom_angstrom": {"within 5 Å": 2.43, "beyond": 1.79}, "hirshfeld_spins": {"N196": 0.57, "O142": 0.28}, "hyperfine_couplings_MHz": [{"atom": "O142", "isotope": "O-17", "isotropic": -28.9, "principal_values": [-125.7, 16.7, 22.3]}, {"atom": "N196", "isotope": "N-14", "isotropic": 21.7, "principal_values": [-12.3, -7.3, 84.7]}, {"atom": "La36", "isotope": "La-139", "isotropic": -20.5, "principal_values": [-26.7, -25.6, -9.2]}, {"atom": "La31", "isotope": "La-139", "isotropic": 9.4, "principal_values": [1.4, 2.4, 24.5]}], "localised_orbitals": [{"eV": 0.14, "spin": "up", "filling": 1.0, "share_on_the_near_atoms": 0.96, "largest_shares": {"N196": 0.51, "O142": 0.3}}, {"eV": 0.74, "spin": "up", "filling": 1.0, "share_on_the_near_atoms": 0.96, "largest_shares": {"N196": 0.54, "O142": 0.27}}, {"eV": 1.09, "spin": "down", "filling": 1.0, "share_on_the_near_atoms": 0.96, "largest_shares": {"N196": 0.54, "O142": 0.25}}, {"eV": 3.36, "spin": "down", "filling": 0.0, "share_on_the_near_atoms": 0.95, "largest_shares": {"N196": 0.5, "O142": 0.21}}], "included_correction_for_periodic_images_eV": 0.0}, {"charge": "+2", "net_spin_moment_mu_B": 0, "atoms": [{"atom": "N196", "bonds_angstrom": {"H197": 1.034, "O142": 1.439, "La36": 2.493}, "bond_angles_degrees": [99.2, 107.2, 153.6], "iao_charge": -0.51}, {"atom": "H197", "bonds_angstrom": {"N196": 1.034, "La34": 2.617, "La24": 2.711}, "bond_angles_degrees": [79.4, 90.9, 123.8], "iao_charge": 0.25}, {"atom": "La8", "bonds_angstrom": {"O132": 2.257, "O153": 2.291, "O66": 2.319, "O81": 2.728, "O195": 2.731, "O56": 2.907, "O168": 3.125}, "iao_charge": 1.1, "iao_charge_in_the_clean_stack": 1.1}, {"atom": "O178", "bonds_angstrom": {"La3": 2.431, "La35": 2.48, "La20": 2.487, "La10": 2.589}, "bond_angles_degrees": [90.1, 98.9, 100.3, 106.0, 112.5, 141.5], "iao_charge": -0.74, "iao_charge_in_the_clean_stack": -0.75}, {"atom": "La13", "bonds_angstrom": {"O55": 2.302, "O66": 2.424, "O132": 2.509, "O39": 2.513, "O128": 2.672, "O76": 2.721, "O176": 2.845}, "iao_charge": 1.22, "iao_charge_in_the_clean_stack": 1.2}, {"atom": "O41", "bonds_angstrom": {"La2": 2.164, "La28": 2.436, "La23": 2.47}, "bond_angles_degrees": [100.3, 101.7, 157.8], "iao_charge": -0.68, "iao_charge_in_the_clean_stack": -0.7}, {"atom": "La14", "bonds_angstrom": {"O81": 2.188, "O66": 2.293, "O139": 2.364, "O51": 2.447, "O193": 2.591}, "iao_charge": 1.06, "iao_charge_in_the_clean_stack": 1.11}, {"atom": "O76", "bonds_angstrom": {"La16": 2.306, "La6": 2.34, "La32": 2.417, "La13": 2.721}, "bond_angles_degrees": [93.6, 96.6, 100.8, 105.1, 106.2, 149.5], "iao_charge": -0.68, "iao_charge_in_the_clean_stack": -0.69}], "new_bonds_angstrom": {"La8–O81": 2.73, "La9–O49": 2.95, "La13–O76": 2.72, "La13–O176": 2.84, "La14–O193": 2.59, "La17–O79": 2.6, "La19–O168": 2.7, "La23–O139": 2.51, "La24–O177": 2.9, "La24–H197": 2.71, "La28–O41": 2.44, "La31–O79": 2.46, "La33–O170": 3.14, "La34–O142": 2.74, "La34–H197": 2.62, "La35–O178": 2.48, "La36–N196": 2.49, "O142–N196": 1.44, "N196–H197": 1.03}, "broken_bonds_angstrom": {"La8–O178": 3.29, "La13–O41": 3.55, "La14–O76": 3.76, "La14–O79": 4.89, "La17–O142": 4.83, "La19–O177": 3.21, "La23–O81": 3.85, "La26–O193": 3.33, "La27–O142": 4.0, "La30–O51": 3.29, "La32–O139": 4.28, "La33–O41": 4.5, "La35–O79": 3.79}, "largest_move_of_a_host_atom_angstrom": {"within 5 Å": 2.27, "beyond": 1.78}, "localised_orbitals": [{"eV": 0.44, "spin": "both", "filling": 1.0, "share_on_the_near_atoms": 0.93, "largest_shares": {"N196": 0.42, "O142": 0.31, "H197": 0.07}}], "included_correction_for_periodic_images_eV": -0.22}, {"charge": "+1", "net_spin_moment_mu_B": 1, "atoms": [{"atom": "N196", "bonds_angstrom": {"H197": 1.037, "La36": 2.52, "La24": 2.642}, "bond_angles_degrees": [99.1, 104.8, 111.4], "iao_charge": -0.64}, {"atom": "H197", "bonds_angstrom": {"N196": 1.037, "La34": 2.592}, "bond_angles_degrees": [89.4], "iao_charge": 0.27}], "new_bonds_angstrom": {"La20–O73": 2.66, "La24–N196": 2.64, "La34–H197": 2.59, "La36–N196": 2.52, "N196–H197": 1.04}, "largest_move_of_a_host_atom_angstrom": {"within 5 Å": 0.38, "beyond": 0.36}, "hirshfeld_spins": {"N196": 0.74}, "hyperfine_couplings_MHz": [{"atom": "N196", "isotope": "N-14", "isotropic": 23.6, "principal_values": [-15.7, -14.2, 100.6]}, {"atom": "La24", "isotope": "La-139", "isotropic": 57.5, "principal_values": [37.3, 38.2, 97.1]}, {"atom": "H197", "isotope": "H-1", "isotropic": -47.2, "principal_values": [-96.2, -49.7, 4.4]}, {"atom": "La34", "isotope": "La-139", "isotropic": 8.7, "principal_values": [-9.0, -8.3, 43.5]}], "localised_orbitals": [{"eV": 2.15, "spin": "down", "filling": 0.0, "share_on_the_near_atoms": 0.94, "largest_shares": {"N196": 0.62, "H197": 0.11}}], "included_correction_for_periodic_images_eV": 0.03}, {"charge": "0", "net_spin_moment_mu_B": 0, "atoms": [{"atom": "N196", "bonds_angstrom": {"H197": 1.034, "La36": 2.385, "La24": 2.57, "La31": 2.854}, "bond_angles_degrees": [85.1, 89.5, 96.1, 97.3, 108.9, 172.3], "iao_charge": -0.9}, {"atom": "H197", "bonds_angstrom": {"N196": 1.034, "La34": 2.591}, "bond_angles_degrees": [80.4], "iao_charge": 0.24}], "new_bonds_angstrom": {"La24–N196": 2.57, "La31–N196": 2.85, "La34–H197": 2.59, "La36–N196": 2.39, "N196–H197": 1.03}, "largest_move_of_a_host_atom_angstrom": {"within 5 Å": 0.2, "beyond": 0.11}, "localised_orbitals": [{"eV": 0.34, "spin": "both", "filling": 1.0, "share_on_the_near_atoms": 0.88, "largest_shares": {"N196": 0.59}}, {"eV": 0.43, "spin": "both", "filling": 1.0, "share_on_the_near_atoms": 0.85, "largest_shares": {"N196": 0.56, "H197": 0.08}}], "included_correction_for_periodic_images_eV": 0.0, "near_atoms_angstrom": {"N196": [0.32, -0.17, -0.37], "H197": [-0.32, 0.17, 0.37], "La36": [1.45, -1.53, 1.22], "La34": [0.19, 2.42, -0.8], "La24": [-1.74, -1.44, -1.24], "O63": [-1.27, 2.11, 1.34], "O181": [-0.85, -2.56, 1.68], "O62": [-2.96, 0.81, -1.19], "La31": [2.0, -0.75, -2.6], "O126": [2.35, 1.6, -1.85], "O142": [0.05, -2.09, -2.78], "O70": [3.3, -1.02, -0.55], "O187": [-3.1, -1.31, 1.02], "Si106": [-2.24, -1.96, 2.23], "La1": [3.51, 1.24, 0.06], "La15": [-3.59, 1.16, 0.97], "O172": [-1.88, -0.76, 3.33], "Si102": [-0.78, 2.61, 2.78], "O46": [-0.33, 1.32, 3.67]}}, {"charge": "−1", "net_spin_moment_mu_B": 1, "atoms": [{"atom": "N196", "bonds_angstrom": {"H197": 1.035, "La36": 2.384, "La24": 2.518, "La34": 2.584, "La31": 2.915}, "iao_charge": -0.89}, {"atom": "H197", "bonds_angstrom": {"N196": 1.035}, "iao_charge": 0.24}, {"atom": "La16", "bonds_angstrom": {"O76": 2.294, "O195": 2.34, "O55": 2.448, "O137": 2.457, "O47": 2.466}, "iao_charge": 1.1, "iao_charge_in_the_clean_stack": 1.1}, {"atom": "O87", "bonds_angstrom": {"La35": 2.276, "La10": 2.314, "La32": 2.318}, "bond_angles_degrees": [107.8, 117.8, 128.6], "iao_charge": -0.69, "iao_charge_in_the_clean_stack": -0.69}], "new_bonds_angstrom": {"La24–N196": 2.52, "La31–N196": 2.92, "La34–N196": 2.58, "La36–N196": 2.38, "N196–H197": 1.03}, "broken_bonds_angstrom": {"La16–O87": 3.25}, "largest_move_of_a_host_atom_angstrom": {"within 5 Å": 0.18, "beyond": 0.58}, "hirshfeld_spins": {"La12": 0.17, "La7": 0.17, "La1": 0.14, "La28": 0.14}, "hyperfine_couplings_MHz": [{"atom": "La12", "isotope": "La-139", "isotropic": 142.9, "principal_values": [129.4, 132.9, 166.4]}, {"atom": "La1", "isotope": "La-139", "isotropic": 127.9, "principal_values": [116.3, 119.0, 148.4]}, {"atom": "La7", "isotope": "La-139", "isotropic": 121.6, "principal_values": [107.9, 108.7, 148.0]}, {"atom": "La28", "isotope": "La-139", "isotropic": 101.4, "principal_values": [89.9, 94.1, 120.2]}], "localised_orbitals": [{"eV": 0.53, "spin": "down", "filling": 1.0, "share_on_the_near_atoms": 0.88, "largest_shares": {"N196": 0.58}}, {"eV": 0.56, "spin": "up", "filling": 1.0, "share_on_the_near_atoms": 0.85, "largest_shares": {"N196": 0.57}}, {"eV": 0.57, "spin": "down", "filling": 1.0, "share_on_the_near_atoms": 0.85, "largest_shares": {"N196": 0.57}}, {"eV": 3.62, "spin": "up", "filling": 1.0, "share_on_the_near_atoms": 0.35, "largest_shares": {"La12": 0.12, "La7": 0.12, "La28": 0.1, "La1": 0.09}}], "included_correction_for_periodic_images_eV": 0.01}, {"charge": "−2", "net_spin_moment_mu_B": 0, "atoms": [{"atom": "N196", "bonds_angstrom": {"La36": 2.332, "La24": 2.378, "La31": 2.426, "La34": 2.495}, "bond_angles_degrees": [104.7, 104.7, 105.0, 105.8, 109.7, 125.2], "iao_charge": -0.79}, {"atom": "H197", "bonds_angstrom": {"Si124": 1.535, "La36": 2.381}, "bond_angles_degrees": [120.3], "iao_charge": -0.25}, {"atom": "La16", "bonds_angstrom": {"O76": 2.294, "O195": 2.307, "O55": 2.431, "O47": 2.467, "O137": 2.484}, "iao_charge": 1.08, "iao_charge_in_the_clean_stack": 1.1}, {"atom": "O87", "bonds_angstrom": {"La35": 2.275, "La32": 2.324, "La10": 2.33}, "bond_angles_degrees": [108.4, 117.4, 127.5], "iao_charge": -0.69, "iao_charge_in_the_clean_stack": -0.69}], "new_bonds_angstrom": {"La24–N196": 2.38, "La31–N196": 2.43, "La34–N196": 2.5, "La36–N196": 2.33, "La36–H197": 2.38, "Si124–H197": 1.53}, "broken_bonds_angstrom": {"La16–O87": 3.24}, "largest_move_of_a_host_atom_angstrom": {"within 5 Å": 0.57, "beyond": 0.24}, "localised_orbitals": [{"eV": 1.23, "spin": "both", "filling": 1.0, "share_on_the_near_atoms": 0.91, "largest_shares": {"N196": 0.66}}, {"eV": 1.27, "spin": "both", "filling": 1.0, "share_on_the_near_atoms": 0.89, "largest_shares": {"N196": 0.65}}, {"eV": 1.34, "spin": "both", "filling": 1.0, "share_on_the_near_atoms": 0.9, "largest_shares": {"N196": 0.64}}], "included_correction_for_periodic_images_eV": 0.31}], "higher_forms_with_the_passivant": {"charge +6": {"HSE06": [{"eV_higher": 0.25, "net_spin_moment_mu_B": 0, "new_bonds_angstrom": {"La2–O128": 2.75, "La6–O138": 2.8, "La7–O80": 3.1, "La8–O81": 2.65, "La9–O49": 2.8, "La11–O41": 2.66, "La11–O128": 3.1, "La12–O126": 2.38, "La12–H197": 2.61, "La13–O76": 2.66, "La13–O176": 2.69, "La14–O193": 2.51, "La17–O79": 2.41, "La18–O137": 2.69, "La19–O168": 2.57, "La19–O190": 2.77, "La20–O73": 2.5, "La21–O169": 2.82, "La23–O139": 2.44, "La24–O177": 2.36, "La28–O41": 2.46, "La31–O79": 2.66, "La32–O86": 3.14, "La33–O170": 3.1, "La34–O168": 2.47, "La36–N196": 2.66, "O62–H197": 0.98, "O70–N196": 1.27, "O142–N196": 1.21}, "broken_bonds_angstrom": {"La6–O137": 3.82, "La7–O70": 4.64, "La8–O168": 4.35, "La11–O168": 5.01, "La12–O74": 3.26, "La13–O41": 3.39, "La14–O76": 3.6, "La14–O79": 5.0, "La17–O142": 3.94, "La19–O131": 3.66, "La19–O177": 4.2, "La20–O126": 3.87, "La22–O128": 3.2, "La23–O81": 3.88, "La24–O181": 3.59, "La26–O193": 3.26, "La27–O142": 3.82, "La28–O177": 3.69, "La31–O142": 3.32, "La32–O139": 4.53, "La33–O41": 3.94, "La34–O126": 4.71, "La35–O79": 3.8}}], "r²SCAN": [{"eV_higher": 0.48, "net_spin_moment_mu_B": 0, "new_bonds_angstrom": {"La2–O128": 2.85, "La6–O138": 2.8, "La7–O80": 3.1, "La8–O81": 2.65, "La9–O49": 2.8, "La10–O195": 2.85, "La11–O41": 2.63, "La11–O128": 3.04, "La12–O126": 2.44, "La12–H197": 2.59, "La13–O76": 2.66, "La13–O176": 2.69, "La14–O193": 2.56, "La17–O79": 2.43, "La18–O137": 2.74, "La19–O190": 2.84, "La23–O139": 2.45, "La24–O177": 2.37, "La28–O41": 2.5, "La31–O79": 2.66, "La31–O89": 3.05, "La33–O170": 3.08, "La34–O168": 2.55, "La34–H197": 2.73, "O62–H197": 0.99, "O70–N196": 1.3, "O142–N196": 1.22}, "broken_bonds_angstrom": {"La6–O137": 3.76, "La7–O70": 4.69, "La8–O168": 4.35, "La11–O168": 4.97, "La13–O41": 3.41, "La14–O76": 3.56, "La14–O79": 5.03, "La17–O142": 3.85, "La19–O131": 3.61, "La19–O177": 4.17, "La20–O126": 3.8, "La23–O81": 3.86, "La24–O181": 3.52, "La26–O193": 3.19, "La27–O142": 3.66, "La28–O177": 3.63, "La32–O139": 4.51, "La33–O41": 3.95, "La34–O62": 3.35, "La34–O126": 4.7, "La35–O79": 3.82}}]}, "charge +4": {"r²SCAN": [{"eV_higher": 1.01, "net_spin_moment_mu_B": 0, "new_bonds_angstrom": {"La6–O138": 2.88, "La8–O81": 2.62, "La9–O49": 2.9, "La10–O195": 2.88, "La13–O76": 2.72, "La13–O176": 2.77, "La14–O193": 2.58, "La17–O79": 2.54, "La23–O139": 2.48, "La24–O177": 2.32, "La28–O41": 2.44, "La31–O79": 2.41, "La33–O170": 3.1, "La34–N196": 2.56, "La35–O178": 2.6, "La36–O142": 2.59, "O62–H197": 0.97, "O142–N196": 1.24}, "broken_bonds_angstrom": {"La8–O168": 3.31, "La8–O178": 3.2, "La13–O41": 3.4, "La14–O76": 3.69, "La14–O79": 5.04, "La17–O142": 3.84, "La19–O177": 3.57, "La20–O73": 3.59, "La23–O81": 3.75, "La26–O193": 3.31, "La27–O142": 4.41, "La28–O177": 3.41, "La30–O51": 3.28, "La32–O139": 4.34, "La33–O41": 4.26, "La34–O62": 3.82, "La35–O79": 3.76}}, {"eV_higher": 1.07, "net_spin_moment_mu_B": 0, "new_bonds_angstrom": {"La2–O128": 2.88, "La3–O142": 2.61, "La6–O138": 2.85, "La8–O81": 2.68, "La9–O49": 2.86, "La10–O195": 2.94, "La11–O41": 2.74, "La11–O128": 2.87, "La13–O76": 2.56, "La13–O176": 2.76, "La14–O193": 2.57, "La17–O89": 2.47, "La23–O139": 2.54, "La24–O70": 2.59, "La24–O177": 2.69, "La24–N196": 2.55, "La24–H197": 2.66, "La28–O41": 2.52, "La31–O79": 2.3, "La32–O51": 3.07, "La33–O170": 2.98, "La34–O142": 2.46, "La36–O126": 2.46, "O62–H197": 0.97, "O70–N196": 1.44, "O142–N196": 1.47}, "broken_bonds_angstrom": {"La1–O70": 5.09, "La7–O70": 5.75, "La8–O168": 3.43, "La11–O168": 3.97, "La13–O41": 3.46, "La14–O76": 3.64, "La14–O79": 4.55, "La17–O142": 5.21, "La19–O177": 3.71, "La20–O126": 5.07, "La22–O128": 3.16, "La23–O81": 4.01, "La24–O142": 3.6, "La26–O193": 3.23, "La27–O142": 4.05, "La28–O177": 3.41, "La30–O51": 3.37, "La32–O139": 4.26, "La33–O41": 4.15, "La34–O62": 3.63}}, {"eV_higher": 1.14, "net_spin_moment_mu_B": 0, "new_bonds_angstrom": {"La6–O138": 2.89, "La8–O81": 2.63, "La9–O49": 2.89, "La10–O195": 2.89, "La13–O76": 2.7, "La13–O176": 2.75, "La14–O193": 2.58, "La17–O79": 2.54, "La23–O139": 2.47, "La24–O177": 2.31, "La28–O41": 2.41, "La31–O79": 2.41, "La31–N196": 2.89, "La33–O170": 3.05, "La34–O142": 2.71, "La35–O178": 2.57, "La36–N196": 2.55, "O62–H197": 0.96, "O142–N196": 1.24}, "broken_bonds_angstrom": {"La8–O168": 3.35, "La8–O178": 3.19, "La13–O41": 3.54, "La14–O76": 3.71, "La14–O79": 5.06, "La17–O142": 4.92, "La19–O177": 3.55, "La20–O73": 3.83, "La23–O81": 3.82, "La26–O193": 3.29, "La27–O142": 4.33, "La28–O177": 3.4, "La30–O51": 3.31, "La31–O142": 3.19, "La32–O139": 4.34, "La33–O41": 4.43, "La34–O62": 3.84, "La35–O79": 3.82}}, {"eV_higher": 1.49, "net_spin_moment_mu_B": 0, "new_bonds_angstrom": {"La2–O160": 2.88, "La6–O176": 2.94, "La8–O81": 2.37, "La14–O176": 3.05, "La17–O89": 2.49, "La18–O55": 2.52, "La24–O177": 2.62, "La24–H197": 2.7, "La31–O79": 2.46, "La31–O134": 2.54, "La32–O86": 3.04, "La34–H197": 2.52, "La36–N196": 2.64, "O126–N196": 1.44, "O142–N196": 1.4, "N196–H197": 1.05}, "broken_bonds_angstrom": {"La8–O168": 3.51, "La8–O195": 3.36, "La10–O81": 3.49, "La14–O79": 4.34, "La17–O142": 4.08, "La19–O177": 3.22, "La20–O126": 4.38, "La24–O62": 3.36, "La27–O55": 3.93, "La33–O81": 3.48}}, {"eV_higher": 1.63, "net_spin_moment_mu_B": 0, "new_bonds_angstrom": {"La6–O138": 2.93, "La6–O176": 2.94, "La8–O81": 2.57, "La10–O195": 2.91, "La14–O193": 2.76, "La17–O79": 2.62, "La17–O89": 3.04, "La23–O139": 2.5, "La31–O79": 2.35, "La32–O86": 2.9, "La34–N196": 2.56, "La34–H197": 2.66, "La35–O178": 2.56, "La36–O142": 2.49, "La36–N196": 2.55, "O63–H197": 0.98, "O126–N196": 1.45, "O142–N196": 1.46}, "broken_bonds_angstrom": {"La6–O137": 3.33, "La8–O168": 3.19, "La8–O178": 3.39, "La14–O76": 3.48, "La14–O79": 4.91, "La17–O142": 4.22, "La19–O177": 3.2, "La20–O126": 3.84, "La23–O81": 3.28, "La26–O193": 3.48, "La27–O142": 4.59, "La32–O139": 4.3, "La35–O79": 3.74}}, {"eV_higher": 4.2, "net_spin_moment_mu_B": 0, "new_bonds_angstrom": {"La2–O160": 2.87, "La6–O176": 2.76, "La8–O81": 2.5, "La14–O176": 3.14, "La18–O55": 2.84, "La24–N196": 2.64, "La31–O79": 2.63, "La32–O86": 3.09, "La34–N196": 2.53, "La36–N196": 2.44, "O89–O126": 1.48, "N196–H197": 1.04}, "broken_bonds_angstrom": {"La6–O137": 3.56, "La8–O168": 3.3, "La8–O195": 3.25, "La10–O81": 3.18, "La14–O79": 4.03, "La19–O177": 3.17, "La24–O62": 3.17, "La27–O55": 3.56}}]}, "charge +3": {"HSE06": [{"eV_higher": 0.06, "net_spin_moment_mu_B": 1, "new_bonds_angstrom": {"La6–O138": 2.94, "La8–O81": 2.63, "La9–O49": 2.91, "La13–O76": 2.7, "La13–O176": 2.78, "La14–O193": 2.56, "La17–O79": 2.57, "La19–O168": 2.46, "La23–O139": 2.51, "La24–O177": 2.41, "La24–H197": 2.77, "La28–O41": 2.4, "La31–O79": 2.46, "La32–O51": 3.13, "La33–O170": 3.07, "La34–N196": 2.51, "La35–O178": 2.56, "La36–O142": 2.49, "O62–H197": 0.98, "O142–N196": 1.34}, "broken_bonds_angstrom": {"La8–O168": 3.29, "La8–O178": 3.19, "La13–O41": 3.6, "La14–O76": 3.75, "La14–O79": 4.89, "La17–O142": 3.7, "La19–O177": 3.5, "La23–O81": 3.92, "La26–O193": 3.32, "La27–O142": 4.28, "La28–O177": 3.32, "La30–O51": 3.33, "La32–O139": 4.31, "La33–O41": 4.57, "La35–O79": 3.72}}], "r²SCAN": [{"eV_higher": 0.13, "net_spin_moment_mu_B": 1, "new_bonds_angstrom": {"La6–O138": 2.96, "La8–O81": 2.76, "La9–O49": 2.9, "La10–O195": 2.93, "La13–O76": 2.7, "La13–O176": 2.72, "La14–O193": 2.6, "La17–O79": 2.55, "La18–O41": 2.88, "La23–O139": 2.51, "La24–O177": 2.47, "La24–H197": 2.72, "La28–O41": 2.39, "La31–O79": 2.47, "La33–O170": 3.0, "La34–N196": 2.56, "La35–O178": 2.58, "La36–O142": 2.51, "O62–H197": 0.98, "O142–N196": 1.36}, "broken_bonds_angstrom": {"La8–O168": 3.19, "La13–O41": 4.01, "La14–O76": 3.78, "La14–O79": 4.93, "La17–O142": 3.64, "La19–O177": 3.42, "La20–O73": 4.48, "La23–O81": 3.95, "La26–O193": 3.23, "La27–O142": 4.31, "La28–O177": 3.23, "La30–O51": 3.29, "La32–O139": 4.31, "La33–O41": 5.03, "La34–O62": 3.57, "La35–O79": 3.75}}, {"eV_higher": 0.28, "net_spin_moment_mu_B": 1, "new_bonds_angstrom": {"La6–O138": 2.92, "La8–O81": 2.66, "La9–O49": 2.92, "La10–O195": 2.88, "La13–O76": 2.75, "La13–O176": 2.8, "La14–O193": 2.61, "La17–O79": 2.53, "La23–O139": 2.51, "La24–O177": 2.39, "La24–H197": 2.7, "La28–O41": 2.44, "La31–O79": 2.43, "La34–N196": 2.72, "La35–O178": 2.57, "La36–N196": 2.64, "O142–N196": 1.33, "N196–H197": 1.05}, "broken_bonds_angstrom": {"La8–O168": 3.26, "La8–O178": 3.2, "La13–O41": 3.39, "La14–O76": 3.7, "La14–O79": 4.94, "La17–O142": 3.77, "La19–O177": 3.55, "La20–O73": 3.63, "La23–O81": 3.73, "La26–O193": 3.3, "La27–O142": 4.1, "La28–O177": 3.33, "La30–O51": 3.25, "La32–O139": 4.31, "La33–O41": 4.24, "La34–O62": 3.8, "La35–O79": 3.7}}, {"eV_higher": 0.99, "net_spin_moment_mu_B": 1, "new_bonds_angstrom": {"La2–O160": 2.86, "La8–O81": 2.4, "La14–O56": 2.86, "La14–O176": 3.03, "La18–O55": 2.7, "La24–N196": 2.88, "La31–O79": 2.41, "La34–H197": 2.52, "La36–N196": 2.56, "O126–N196": 1.33, "N196–H197": 1.05}, "broken_bonds_angstrom": {"La8–O168": 3.35, "La8–O195": 3.25, "La10–O81": 3.47, "La14–O79": 4.21, "La20–O126": 4.4, "La27–O55": 3.72, "La33–O81": 3.49}}, {"eV_higher": 1.19, "net_spin_moment_mu_B": 1, "new_bonds_angstrom": {"La1–N196": 2.55, "La2–O160": 2.99, "La6–O138": 2.92, "La7–O166": 2.93, "La8–O81": 2.52, "La10–O195": 2.74, "La14–O56": 2.7, "La14–O193": 3.01, "La17–O79": 2.55, "La23–O139": 2.55, "La25–O64": 2.6, "La31–O79": 2.43, "La32–O51": 3.13, "La34–H197": 2.44, "La35–O178": 2.52, "La36–O142": 2.5, "La36–N196": 2.62, "O126–N196": 1.33, "N196–H197": 1.04}, "broken_bonds_angstrom": {"La8–O178": 3.52, "La14–O76": 3.52, "La14–O79": 4.71, "La17–O142": 3.27, "La19–O168": 3.32, "La20–O126": 3.88, "La26–O193": 3.51, "La27–O142": 4.27, "La30–O51": 3.22, "La31–O126": 3.17, "La32–O139": 3.92, "La34–O64": 4.52, "La35–O79": 3.45}}, {"eV_higher": 2.93, "net_spin_moment_mu_B": 1, "new_bonds_angstrom": {"La6–O138": 2.92, "La8–O81": 2.64, "La9–O49": 2.92, "La10–O195": 2.85, "La13–O76": 2.75, "La13–O176": 2.83, "La14–O193": 2.58, "La17–O79": 2.51, "La19–O190": 2.97, "La23–O139": 2.5, "La24–O177": 2.53, "La28–O41": 2.59, "La31–O79": 2.42, "La34–H197": 2.39, "La35–O178": 2.58, "La36–O142": 2.58, "La36–N196": 2.48, "O126–N196": 1.4, "O142–N196": 1.41, "N196–H197": 1.04}, "broken_bonds_angstrom": {"La8–O168": 3.19, "La8–O178": 3.22, "La13–O41": 3.19, "La14–O76": 3.68, "La14–O79": 4.95, "La17–O142": 3.8, "La19–O177": 3.47, "La20–O126": 4.05, "La23–O81": 3.7, "La26–O193": 3.31, "La27–O142": 4.51, "La28–O177": 3.24, "La30–O51": 3.21, "La32–O139": 4.37, "La33–O41": 4.01, "La35–O79": 3.75}}]}, "charge +2": {"r²SCAN": [{"eV_higher": 0.11, "net_spin_moment_mu_B": 0, "new_bonds_angstrom": {"La2–O73": 3.08, "La8–O81": 2.99, "La9–O49": 2.93, "La10–O195": 2.92, "La13–O76": 2.71, "La13–O176": 2.75, "La14–O193": 2.65, "La17–O79": 2.58, "La18–O41": 2.81, "La23–O139": 2.5, "La24–O177": 2.85, "La24–H197": 2.7, "La28–O41": 2.4, "La31–O79": 2.48, "La33–O170": 3.01, "La34–O142": 2.72, "La34–H197": 2.62, "La35–O178": 2.5, "La36–N196": 2.52, "O142–N196": 1.46, "N196–H197": 1.04}, "broken_bonds_angstrom": {"La8–O178": 3.22, "La13–O41": 4.04, "La14–O76": 3.8, "La14–O79": 4.94, "La17–O142": 4.91, "La19–O177": 3.15, "La20–O73": 4.45, "La23–O81": 3.93, "La26–O193": 3.25, "La27–O142": 4.04, "La30–O51": 3.27, "La32–O139": 4.28, "La33–O41": 5.06, "La34–O62": 3.63, "La35–O79": 3.85}}, {"eV_higher": 0.14, "net_spin_moment_mu_B": 0, "new_bonds_angstrom": {"La8–O81": 2.85, "La10–O195": 2.91, "La13–O76": 2.72, "La13–O176": 2.74, "La14–O193": 2.63, "La17–O79": 2.54, "La18–O41": 2.89, "La23–O139": 2.52, "La24–O177": 2.67, "La24–H197": 2.75, "La28–O41": 2.41, "La31–O79": 2.46, "La33–O170": 3.08, "La34–N196": 2.51, "La35–O178": 2.51, "La36–O142": 2.48, "La36–N196": 2.51, "O142–N196": 1.47, "N196–H197": 1.03}, "broken_bonds_angstrom": {"La8–O178": 3.17, "La13–O41": 3.99, "La14–O76": 3.79, "La14–O79": 4.92, "La17–O142": 3.75, "La19–O177": 3.27, "La20–O73": 4.44, "La23–O81": 3.92, "La26–O193": 3.23, "La27–O142": 4.49, "La30–O51": 3.26, "La32–O139": 4.29, "La33–O41": 4.98, "La34–O62": 3.65, "La35–O79": 3.72}}, {"eV_higher": 0.18, "net_spin_moment_mu_B": 0, "new_bonds_angstrom": {"La2–O73": 2.91, "La8–O81": 3.06, "La13–O76": 2.71, "La13–O176": 2.74, "La14–O193": 2.65, "La17–O79": 2.58, "La18–O41": 2.76, "La23–O139": 2.5, "La24–O177": 2.76, "La28–O41": 2.39, "La31–O79": 2.48, "La33–O170": 3.0, "La34–O142": 2.75, "La34–H197": 2.59, "La35–O178": 2.48, "La36–N196": 2.51, "O142–N196": 1.45, "N196–H197": 1.04}, "broken_bonds_angstrom": {"La8–O178": 3.25, "La13–O41": 4.08, "La14–O76": 3.81, "La14–O79": 4.94, "La17–O142": 4.83, "La19–O177": 3.26, "La20–O73": 4.64, "La23–O81": 3.97, "La24–O62": 3.34, "La26–O193": 3.24, "La27–O142": 3.96, "La30–O51": 3.26, "La32–O139": 4.33, "La33–O41": 5.15, "La35–O79": 3.9}}, {"eV_higher": 0.29, "net_spin_moment_mu_B": 0, "new_bonds_angstrom": {"La2–O160": 2.9, "La8–O81": 2.4, "La10–O195": 2.88, "La14–O56": 2.84, "La14–O176": 3.08, "La18–O55": 2.9, "La24–N196": 2.95, "La31–O79": 2.5, "La34–H197": 2.48, "La36–N196": 2.46, "O126–N196": 1.46, "N196–H197": 1.04}, "broken_bonds_angstrom": {"La8–O168": 3.38, "La8–O195": 3.27, "La10–O81": 3.48, "La14–O79": 4.19, "La19–O168": 3.45, "La20–O126": 4.12, "La27–O55": 3.66, "La33–O81": 3.48}}, {"eV_higher": 0.35, "net_spin_moment_mu_B": 0, "new_bonds_angstrom": {"La2–O160": 2.82, "La8–O81": 2.44, "La10–O195": 2.73, "La14–O56": 2.71, "La14–O176": 3.13, "La18–O55": 2.89, "La24–N196": 3.16, "La25–O64": 2.72, "La31–O79": 2.52, "La34–H197": 2.47, "La35–O178": 2.69, "La36–N196": 2.46, "O126–N196": 1.47, "N196–H197": 1.04}, "broken_bonds_angstrom": {"La8–O178": 3.57, "La10–O81": 3.28, "La14–O79": 4.17, "La20–O126": 3.91, "La27–O55": 3.7, "La33–O81": 3.54, "La34–O64": 4.02}}, {"eV_higher": 0.51, "net_spin_moment_mu_B": 0, "new_bonds_angstrom": {"La2–O73": 2.87, "La8–O81": 2.91, "La9–O49": 2.92, "La13–O76": 2.7, "La13–O176": 2.73, "La14–O193": 2.63, "La17–O79": 2.63, "La18–O41": 2.68, "La23–O139": 2.54, "La24–O177": 2.92, "La24–H197": 2.63, "La28–O41": 2.4, "La31–O79": 2.54, "La33–O170": 2.99, "La34–N196": 2.47, "La34–H197": 2.7, "La35–O178": 2.63, "La36–O142": 2.39, "O62–H197": 0.98, "O142–N196": 1.49}, "broken_bonds_angstrom": {"La13–O41": 4.15, "La14–O76": 3.8, "La14–O79": 4.82, "La17–O142": 3.35, "La19–O177": 3.24, "La20–O73": 4.66, "La23–O81": 3.99, "La26–O193": 3.2, "La27–O142": 4.28, "La30–O51": 3.27, "La32–O139": 4.27, "La33–O41": 5.23, "La34–O62": 3.36, "La35–O79": 3.68}}, {"eV_higher": 0.61, "net_spin_moment_mu_B": 0, "new_bonds_angstrom": {"La2–O160": 3.04, "La8–O81": 2.58, "La24–O177": 3.01, "La24–N196": 2.58, "La31–O79": 2.86, "La34–H197": 2.8, "La36–N196": 2.71, "O142–N196": 1.49, "N196–H197": 1.03}, "broken_bonds_angstrom": {"La8–O168": 3.41, "La10–O81": 3.18, "La14–O79": 4.07, "La19–O177": 3.23, "La34–O62": 3.88}}, {"eV_higher": 2.03, "net_spin_moment_mu_B": 0, "new_bonds_angstrom": {"La24–N196": 2.52, "La36–O126": 2.5, "La36–N196": 2.41, "O181–N196": 1.49, "N196–H197": 1.03}, "broken_bonds_angstrom": {"La20–O126": 4.73, "La24–O181": 3.36}}, {"eV_higher": 2.72, "net_spin_moment_mu_B": 0, "new_bonds_angstrom": {"La24–N196": 2.63, "La31–N196": 2.86, "La34–H197": 2.58, "La36–N196": 2.51, "N196–H197": 1.04}, "broken_bonds_angstrom": {"La34–O62": 3.4}}]}, "charge +1": {"HSE06": [{"eV_higher": 0.31, "net_spin_moment_mu_B": 1, "new_bonds_angstrom": {"La20–O73": 2.72, "La24–N196": 2.59, "La31–O89": 2.95, "La31–N196": 2.94, "La34–H197": 2.57, "La36–N196": 2.36, "N196–H197": 1.04}}], "r²SCAN": [{"eV_higher": 0.14, "net_spin_moment_mu_B": 1, "new_bonds_angstrom": {"La24–N196": 2.6, "La31–O89": 2.86, "La31–N196": 2.92, "La34–H197": 2.57, "La36–N196": 2.37, "N196–H197": 1.04}}]}, "charge 0": {"r²SCAN": [{"eV_higher": 0.23, "net_spin_moment_mu_B": 0, "new_bonds_angstrom": {"La1–H197": 2.69, "La24–N196": 2.47, "La31–H197": 2.43, "La34–H197": 2.47, "La36–N196": 2.4, "N196–H197": 1.03}, "broken_bonds_angstrom": {"La34–O126": 3.21}}, {"eV_higher": 4.01, "net_spin_moment_mu_B": 2, "new_bonds_angstrom": {"La24–N196": 2.79, "La31–N196": 2.79, "La34–N196": 2.6, "La36–N196": 2.53, "La36–H197": 2.4, "Si124–H197": 1.53}}]}, "charge −1": {"r²SCAN": [{"eV_higher": 1.39, "net_spin_moment_mu_B": 1, "new_bonds_angstrom": {"La24–N196": 2.44, "La31–N196": 2.61, "La34–N196": 2.59, "La36–N196": 2.49, "La36–H197": 2.41, "Si124–H197": 1.53}}]}}, "binding_energy_in_a_second_code_eV": {"about": "r²SCAN single points on the same structures, against a free NH radical, with both cells in charge 0 and no correction for their images.", "VASP 6.6.1": 6.68, "our DFT code": 6.64}, "run_times": ["r²SCAN relaxation in our DFT code, 16 runs (194 to 195 atoms): 83 to 1,485 s each on 16 vCPUs (AMD EPYC, AMD EPYC 9755, Intel Xeon, Intel Xeon 6975P-C, Intel Xeon Platinum 8488C).", "search of the defect's forms with the learned potential PET-MAD, 4 runs (194 to 196 atoms): 167 to 297 s each on 16 vCPUs (AMD EPYC, Intel Xeon).", "r²SCAN single point with a search for lower states in our DFT code, 4 runs (194 to 195 atoms): 114 to 1,435 s each on 16 vCPUs (AMD EPYC, AMD EPYC 9755).", "r²SCAN rough single points on the proposed forms in our DFT code, 4 runs (194 to 196 atoms): 138 to 279 s each on 16 vCPUs (AMD EPYC 9755, Intel Xeon).", "relaxations with a learned potential, and not DFT, 22 runs (194 to 196 atoms): 6 to 26 s each on one shared H100.", "HSE06 relaxation in our DFT code, 8 runs (194 to 195 atoms): 438 to 4,666 s each on 16 vCPUs (AMD EPYC, AMD EPYC 9755, Intel Xeon).", "HSE06 single point with a search for lower states in our DFT code (195 atoms): 28 s on one H200.", "HSE06 single point with a search for lower states in our DFT code, 3 runs (194 atoms): 490 to 1,135 s each on 32 vCPUs (AMD EPYC, Intel Xeon).", "r²SCAN relaxation in our DFT code, 79 runs (195 to 196 atoms): 13 to 45 s each on one H100.", "r²SCAN single point with a search for lower states in our DFT code, 10 runs (196 atoms): 12 to 20 s each on one H100.", "HSE06 relaxation in our DFT code, 14 runs (196 atoms): 20 to 60 s each on one H100.", "HSE06 single point with a search for lower states in our DFT code, 10 runs (196 atoms): 31 to 57 s each on one H100.", "HISS single point with a search for lower states in our DFT code, 3 runs (194 atoms): 544 to 1,675 s each on 32 vCPUs (AMD EPYC, Intel Xeon).", "HISS single point with a search for lower states in our DFT code (195 atoms): 43 s on one H200.", "TASK single point with a search for lower states in our DFT code, 4 runs (194 to 195 atoms): 116 to 3,155 s each on 16 vCPUs (AMD EPYC, Intel Xeon).", "HISS single point with a search for lower states in our DFT code, 9 runs (196 atoms): 44 to 93 s each on one H100.", "TASK single point with a search for lower states in our DFT code, 9 runs (196 atoms): 12 to 22 s each on one H100."]}